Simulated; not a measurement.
{"formula": "CsErZnSe3", "space_group": "Cmcm", "property": "relaxed structure and ground state", "method": {"name": "r²SCAN+D3", "program": "our DFT code", "in_general": "The crystal is relaxed with density functional theory in our DFT code, a plane-wave PAW code, using r²SCAN+D3, with spin. That is r²SCAN, a meta-GGA functional, with the D3(BJ) correction for dispersion forces. DFT starts from a learned potential's guess (PET-MAD or PET-OMat) where that lies near the starting structure, and from the starting structure too where the guess goes far. A few collinear magnetic orders are tried wherever a moment survives, and the relaxation keeps the starting symmetry unless such an order lowers it. All this is at 0 K, for perfectly ordered crystals, without zero-point energy, spin–orbit coupling or a Hubbard U. D3 adds an attraction between pairs of atoms, whose strength goes by their elements and their numbers of neighbours. It is used with Becke–Johnson damping and without its three-body term. D4 has one, but its pair terms differ too, since they depend on charges and have other fitted numbers. In the binding between layers, chains or molecules, that difference outweighed the triples in about half of 38 crystals that we compared. For some elements the pairs' strength can change abruptly with the number of neighbours, which put steps of up to 75 meV per atom in the energies of their measured crystals as we scaled the cells. Such steps turned up with Cr, Mn, Fe, Co, Ni, Ge, Mo, Tc, Ru, Pd, In, Sn, W, Re, Tl and Pb, though seldom with some of them.", "caveats": ["Holding 4f in the core leaves false steps in formation energy. Beyond La's own error against measurement, our sesquioxides in plain r²SCAN are bound too weakly by 0.4 eV for each Pr, 0.25 for Nd and 0.1 for Sm, and too strongly by up to 0.1 for Tb to Er and 0.2 for Tm.", "The steps are smaller in alloys. The energy above competing phases mostly cancels these steps. A frozen 4f shell overstates the lanthanides' contraction. In our r²SCAN tests against measured cells, insulators' volumes were typically 2% too large with Pr or Nd and 1 to 2% too small with Dy to Tm, against 0.5% too large with Y, La or Lu.", "Our PAW files hold the 4f electrons of Er in the core, as those of a trivalent ion, so its 4f moments and levels are left out unless a method treats that shell by name."]}, "notes": ["Er is calculated as trivalent, with its 4f electrons held in the core, so their moment and levels are left out. Its PAW file is pslibrary's, regenerated by Quantum ESPRESSO 7.5's atomic code with an added f projector that was set by agreement with VASP.", "Holding 4f in the core leaves false steps in formation energy. Beyond La's own error against measurement, our sesquioxides in plain r²SCAN are bound too weakly by 0.4 eV for each Pr, 0.25 for Nd and 0.1 for Sm, and too strongly by up to 0.1 for Tb to Er and 0.2 for Tm. Gd's and Lu's, with 4f in the valence, are 0.15 and 0.2 too weak on that scale. The steps are smaller in alloys. The energy above competing phases mostly cancels these steps. A frozen 4f shell overstates the lanthanides' contraction. In our r²SCAN tests against measured cells, insulators' volumes were typically 2% too large with Pr or Nd and 1 to 2% too small with Dy to Tm, against 0.5% too large with Y, La or Lu."], "structure": {"cell": {"a": 4.094, "b": 15.843, "c": 10.805}, "sites": [["Cs", "4c", 0, 0.2586, 0.25], ["Er", "4a", 0, 0, 0], ["Zn", "4c", 0, 0.5404, 0.25], ["Se", "4c", 0, 0.946, 0.25], ["Se", "8f", 0, 0.3822, 0.5567]], "relaxed_in": "r²SCAN+D3", "starting_structure": "a measured one from the Crystallography Open Database", "before_relaxation": {"space_group": "Cmcm", "cell": {"a": 4.117, "b": 15.816, "c": 10.857}, "sites": [["Cs", "4c", 0, 0.2589, 0.25], ["Er", "4a", 0, 0, 0], ["Zn", "4c", 0, 0.5405, 0.25], ["Se", "4c", 0, 0.9456, 0.25], ["Se", "8f", 0, 0.3819, 0.5566]]}}, "values": {"volume_Å3_per_atom": 29.2, "density_g_per_cm3": 5.71, "formation_energy_eV_per_atom": -1.66, "band_gap_eV": 2.61, "least_direct_gap_eV": 2.67, "magnetic_order_without_4f_moments": "none"}, "measured": ["Measured at 153 K: a = 4.117 Å, b = 15.816 Å and c = 10.857 Å (Mitchell et al., Inorganic Chemistry, 2002; COD 4317674). The relaxed volume is 0.9% smaller. In the measured cell, the relaxed fractional coordinates put every atom within 0.01 Å of its measured place."], "notes_on_the_results": {"notes": ["Relaxed CsErZnSe₃: space group Cmcm, 12 atoms in the primitive cell, 29.20 Å³ per atom, 5.71 g/cm³", "Neighbours: Cs has 8 Se (2 at 3.61, 4 at 3.68 and 2 at 3.85 Å). Er has 6 Se (2 at 2.83 and 4 at 2.84 Å) [ErSe₆ octahedron]. Zn has 4 Se (2 at 2.42 and 2 at 2.54 Å) [ZnSe₄ tetrahedron, angles 107 to 119°]. Se1 has 2 Zn at 2.54 Å (108° apart), 2 Er at 2.83 Å and 2 Cs at 3.61 Å. Se2 has 1 Zn at 2.42 Å, 2 Er at 2.84 Å and 3 Cs (2 at 3.68 and 1 at 3.85 Å). The shortest Er–Zn distance is 3.45 Å.", "Formation energy: −1.660 eV per atom, from bcc Cs (space group Im-3m), hcp Er (space group P6_3/mmc, with weak ferromagnetic 5d moments in r²SCAN+D3), hcp Zn (space group P6_3/mmc) and trigonal Se (space group P3_121).", "Magnetism: no moments survive from a start with parallel spins. Er's 4f moment is left out, since its 4f electrons are held in the core.", "Band gap (r²SCAN+D3): 2.61 eV, indirect, from Γ to the zone-boundary point k = (0, 1, 0). The least direct gap is 2.67 eV, at Γ. Here k is in the reciprocal axes of the conventional cell."]}, "run_times": {"this_calculation": ["The learned potential PET-OMat, first guess at the structure, which DFT may not use (12 atoms): 10 s on 4 vCPUs (AMD EPYC).", "Our DFT code, r²SCAN+D3 single point, 2 runs (12 atoms): 19 s (120 k-points) and 40 s (48 k-points, spin-polarised) on 4 vCPUs (Intel Xeon).", "Our DFT code, r²SCAN+D3 relaxation (12 atoms, 48 k-points, 5 steps): 33 s on 4 vCPUs (Intel Xeon).", "Our DFT code, r²SCAN+D3 single point with band energies (12 atoms, 48 k-points, bands at 49 k-points): 9 s on 16 vCPUs (AMD EPYC).", "Our DFT code, r²SCAN+D3 single point with band energies (12 atoms, 48 k-points, bands at 8 k-points): 15 s on 4 vCPUs (Intel Xeon).", "s-dftd3, D3 dispersion energies at several volumes (12 atoms): 1 s on 4 vCPUs (AMD EPYC).", "Together these used 10 vCPU-minutes."]}}